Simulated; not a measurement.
{"formula": "LaInSe2", "space_group": "Amm2", "property": "Seebeck coefficient against doping and temperature", "of": {"carriers": "electrons"}, "method": {"name": "Boltzmann equation at a constant relaxation time, on r²SCAN's bands with spin–orbit coupling and without rVV10", "program": "The DFT code and BoltzTraP2 26.3.1", "known_error": "In our tests on 18 doped crystals with gaps under 1 eV in r²SCAN, it missed 76 measured coefficients by 24 μV/K in the median, and nine in ten by under 100."}, "notes": ["BoltzTraP2 interpolated the bands from 427 k-points that symmetry leaves distinct, and misses further points near the edges by about 1 meV.", "The undoped values hang on the gap, and the coefficient above all on the assumption that electrons and holes have the same relaxation time.", "Each mass is that of one parabolic band with as many electrons and the same conductivity or Seebeck coefficient. Those are of the electrons alone, and count the undoped crystal's own among them.", "While one sign of carrier conducts, the coefficient depends on how the relaxation time changes with energy, and not on its length. The second set of values has scattering in proportion to the density of states, which in doped crystals missed measurements by more, nearly always falling short, and sometimes had the wrong sign.", "Doping only moves the Fermi level in the static crystal's bands, which is crude at 10²¹ per cm³. Phonon drag and polarons are left out, and whether the crystal can be so doped or so heated isn't calculated."], "caution": "Some of these results are doubtful; see the notes after them.", "values": {"net_doping_per_cm3": [1e+18, 1e+19, 1e+20, 1e+21], "seebeck_coefficient_microvolt_per_K": {"300 K": [-315, -330, -151, -31], "600 K": [38, -118, -209, -68], "900 K": [55, 14, -192, -101]}, "seebeck_coefficient_with_scattering_by_density_of_states_microvolt_per_K": {"300 K": [47, -263, -123, -11], "600 K": [184, 116, -161, -29], "900 K": [142, 132, -56, -47]}, "seebeck_coefficient_by_axis_microvolt_per_K": {"a": {"300 K": [-280, -335, -154, -32], "600 K": [60, -95, -211, -73], "900 K": [61, 21, -192, -109]}, "b": {"300 K": [-376, -334, -153, -29], "600 K": [-19, -172, -211, -61], "900 K": [26, -19, -202, -93]}, "c": {"300 K": [-109, -254, -74, -88], "600 K": [213, 136, -112, -126], "900 K": [202, 195, 6, -152]}}, "conductivity_over_relaxation_time_1e18_per_ohm_m_s": {"300 K": [0.062, 0.43, 4.1, 33], "600 K": [0.83, 0.86, 3.9, 33], "900 K": [2.7, 2.6, 4.3, 33]}, "conductivity_over_relaxation_time_by_axis_1e18_per_ohm_m_s": {"a": {"300 K": [0.083, 0.56, 5.5, 46], "600 K": [1.2, 1.2, 5.3, 47], "900 K": [3.9, 3.8, 6.0, 47]}, "b": {"300 K": [0.089, 0.67, 6.5, 52], "600 K": [1.1, 1.2, 6.2, 51], "900 K": [3.6, 3.6, 6.6, 50]}, "c": {"300 K": [0.013, 0.071, 0.43, 0.91], "600 K": [0.2, 0.15, 0.29, 1.2], "900 K": [0.57, 0.51, 0.34, 1.5]}}, "undoped_seebeck_coefficient_microvolt_per_K": {"300 K": 61, "600 K": 56, "900 K": 59}, "undoped_seebeck_coefficient_with_scattering_by_density_of_states_microvolt_per_K": {"300 K": 308, "600 K": 188, "900 K": 143}, "undoped_seebeck_coefficient_by_axis_microvolt_per_K": {"a": {"300 K": 114, "600 K": 77, "900 K": 65}, "b": {"300 K": -47, "600 K": 1, "900 K": 31}, "c": {"300 K": 241, "600 K": 218, "900 K": 203}}, "undoped_conductivity_over_relaxation_time_1e18_per_ohm_m_s": {"300 K": 0.05, "600 K": 0.84, "900 K": 2.7}, "undoped_conductivity_over_relaxation_time_by_axis_1e18_per_ohm_m_s": {"a": {"300 K": 0.074, "600 K": 1.2, "900 K": 4.0}, "b": {"300 K": 0.06, "600 K": 1.1, "900 K": 3.6}, "c": {"300 K": 0.015, "600 K": 0.21, "900 K": 0.58}}, "undoped_carriers_of_each_sign_per_cm3": {"300 K": 4.3e+17, "600 K": 7.4e+18, "900 K": 2.5e+19}, "fermi_level_above_the_conduction_band_bottom_eV": {"300 K": [-0.09, -0.03, 0.05, 0.29], "600 K": [-0.13, -0.1, 0.01, 0.28], "900 K": [-0.15, -0.14, -0.03, 0.26]}, "conductivity_mass_in_electron_masses": {"300 K": [0.65, 0.65, 0.68, 0.86], "600 K": [0.71, 0.71, 0.73, 0.85], "900 K": [0.75, 0.76, 0.77, 0.86]}, "seebeck_mass_in_electron_masses": {"300 K": [1.3, 1.3, 1.3, 1.0], "600 K": [1.2, 1.2, 1.2, 1.2], "900 K": [1.2, 1.2, 1.2, 1.2]}, "highest_power_factor_over_relaxation_time_1e10_W_per_m_K2_s": {"300 K": 9.4, "600 K": 19, "900 K": 34}, "doping_at_that_power_factor_per_cm3": {"300 K": 1e+20, "600 K": 2e+20, "900 K": 1e+21}, "seebeck_coefficient_at_that_power_factor_microvolt_per_K": {"300 K": -154, "600 K": -156, "900 K": -101}, "gap_of_these_bands_eV": 0.19}, "structure": {"cell": {"a": 4.424, "b": 4.167, "c": 11.365}, "sites": [["La", "2a", 0, 0, 0], ["In", "2b", 0.5, 0, 0.2112], ["Se", "2a", 0, 0, 0.7139], ["Se", "2b", 0.5, 0, 0.4428]], "relaxed_in": "r²SCAN+rVV10", "starting_structure": "a calculated one from the Alexandria database"}, "ground_state": {"method": "r²SCAN+rVV10", "program": "dft", "energy_above_hull_meV_per_atom": 22, "magnetic_order": "none"}, "notes_on_the_results": {"notes": ["The undoped crystal's own electrons and holes change the coefficient by 10 μV/K or more up to 10¹⁸ per cm³ at 300 K, up to 10¹⁹ at 600 K and up to 10²⁰ at 900 K, and the second set's often at heavier doping and lower temperature too. Those values, of which some even have their sign reversed, hang on the gap, and on giving electrons and holes the same relaxation time. r²SCAN usually makes a gap too narrow. HSE06 gives these bands a gap of 0.32 eV.", "The bands have a gap of 0.19 eV, against a gap of 0.19 eV without spin–orbit coupling. r²SCAN puts empty f bands too low and filled ones too high, so these results would be unreliable if the narrow f bands of La lay near a band edge, which this calculation doesn't tell.", "Within 0.3 eV of their bottom, the conduction bands have minima at a point near k = (0, 0, 0.6) (2 valleys) and at a point near k = (0.5, 0, 0.48) (2 valleys, 0.27 eV higher). Here k is in the reciprocal axes of the conventional cell. Valleys with a barrier of under 15 meV between them count as one.", "The values without an axis are for grains of all orientations side by side. It can conduct under 5% as well along c as it does at best, so the coefficient there is of little use, and a few carriers of the other sign can set it.", "The highest power factor is sought among the dopings of 10¹⁷ to 10²¹ per cm³ that give the coefficient the carriers' own sign, and leave the Fermi level within 0.5 eV of the gap. At 900 K it is still rising at one of those limits.", "The remaining notes are on the crystal's structure and ground state.", "In r²SCAN+rVV10, a gap as narrow as this crystal's is often half the real one, or less."]}, "run_times": {"this_property": ["r²SCAN single point, 2 runs (4 atoms): 7 s (100 k-points) and 12 s (420 k-points) on 4 vCPUs (AMD EPYC).", "r²SCAN single point with band energies, 3 runs (4 atoms, 200 k-points): from 8 s (bands at 14 k-points) to 17 s (bands at 216 k-points) on 4 vCPUs (AMD EPYC), summing to 36 s.", "r²SCAN+SOC single point with band energies, 3 runs (4 atoms, 200 k-points): from 7 s (bands at 80 k-points) to 32 s (bands at 217 k-points) on 16 vCPUs, summing to 62 s.", "r²SCAN+SOC single point with band energies (4 atoms, 200 k-points, bands at 19 k-points): 32 s on 4 vCPUs (Intel Xeon).", "BoltzTraP2, band interpolation and Boltzmann transport (4 atoms, 6 bands, 427 irreducible k-points): 35 s on 4 vCPUs (AMD EPYC).", "BoltzTraP2, band interpolation and search for valleys (4 atoms, 6 bands, 427 irreducible k-points): 25 s on 4 vCPUs (AMD EPYC).", "Together these used 26 vCPU-minutes."]}}